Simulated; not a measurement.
{"material": "amorphous Sb₂₃Ge₇Se₄₆Te₂₄", "family": "selector and phase-change alloys", "design": {"base": "Se", "second": "Te", "second_percent": 24, "third": "Ge", "third_percent": 7, "fourth": "Sb", "fourth_percent": 23}, "nominal_atomic_percent": {"Ge": 7.0, "Sb": 23.0, "Se": 46.0, "Te": 24.0}, "method": "One cell of this glass, which learned potentials quenched from the melt and DFT then relaxed. One cell's values scatter about the glass's. The melts were cooled under a load, which was chosen to bring six trial glasses near their measured densities. So fast a quench leaves more disorder than a real glass has, and the composition may really crystallise or unmix. VASP then calculated the cells in r²SCAN+rVV10 at one k-point, without spin. A cell counts as relaxed if no force is over 0.15 eV/Å. A learned potential proposes how the ions follow a strain or a field, and directions in which it slides are pinned. That can leave one cell's modulus a fifth too high. The moduli are Voigt's averages, an upper bound. Neighbours are counted within 0.4 Å of the sum of their covalent radii but not across four-membered rings, and their means are over the atoms. The mean bond length averages each kind of bond's median. The formation energy is from the elements' crystals and molecules, whose runs had their own cutoff and k-meshes, with no correction. The electrons' responses are plain r²SCAN's. The spectrum is of independent electrons on a finer mesh, with the empty bands raised by HSE06's shift. Tauc's line is fitted where α is 100,000 to 400,000 per cm. The index is at 1550 nm, from that spectrum alone. The index leaves out the defects' absorption, below the Tauc gap or under 0.25 eV in r²SCAN. A nearly gapless cell's index can be a fifth from the others'.", "check_against_measurements": {"summary": "Against measurements on chalcogenide films and glasses, this method's mean error, and its root-mean-square error in a change, were: density 3% low and 4% (32 cases, and 1 with no value); Young's modulus 14% low and 20% (32 cases); index 7% high and 11% (18 cases); dielectric constant κ 4% high and 24% (8 cases, and 2 with no value); Tauc gap 22% low and 29% (27 cases). Over amorphous materials of all sorts, they were 1% high and 2% for 50 bond lengths, and 1% high and 13% for 53 coordination numbers. Between like materials the Tauc gap did no better than predicting no change. There were too few cases to judge dielectric constant κ. No formation energy or thermal conductivity was compared.", "properties": {"density": {"bar": "met", "least_change_taken_as_resolved": "10%"}, "Young's modulus": {"bar": "missed, with an error in a change of 20%, against a bar of 13% and 44% for predicting no change", "least_change_taken_as_resolved": "22%"}, "refractive index": {"bar": "missed, with an error in a change of 11%, against a bar of 3.5% and 22% for predicting no change", "least_change_taken_as_resolved": "13%"}, "mean bond length": {"bar": "missed, with an error in a change of 2.7% among films, against a bar of 2% and 22% for predicting no change", "least_change_taken_as_resolved": "4%"}, "mean coordination number": {"bar": "missed, with an error in a change of 13% (15% among films), against a bar of 10% and 69% for predicting no change", "least_change_taken_as_resolved": "17%"}}, "failed": {"Tauc gap, between like materials": "an error in a change of 29%, against a bar of 9% and 24% for predicting no change"}}, "atoms_in_the_cell": {"Ge": 7, "Sb": 24, "Se": 48, "Te": 25}, "density_g_per_cm3": 5.227, "youngs_modulus_gpa": 22.13, "mean_coordination": 2.615, "mean_bond_length_angstrom": 2.656, "formation_energy_ev_per_atom": -0.101, "refractive_index": 3.712, "tauc_gap_ev": 1.006, "bulk_modulus_gpa": 15.991, "shear_modulus_gpa": 8.717, "hse06_gap_between_levels_at_gamma_ev": 0.271, "failures": ["It gave no response to a field. Its gap in r²SCAN is under 0.25 eV, which is too narrow for a finite field."], "structure_from_the_learned_potential": {"cubic_cell_side_angstrom": 14.871, "positions_angstrom": {"Ge": [[10.88, 0.505, 10.038], [13.414, 7.397, 10.365], [11.031, 4.987, 14.473], [9.365, 8.437, 5.968], [12.821, 3.969, 2.591], [11.219, 12.201, 3.871], [13.966, 10.695, 3.779]], "Sb": [[10.129, 6.154, 2.946], [5.61, 9.457, 9.905], [1.966, 1.15, 5.268], [1.083, 12.815, 7.223], [6.203, 4.781, 3.522], [2.762, 0.215, 10.996], [1.752, 9.365, 10.763], [10.595, 0.944, 13.556], [5.381, 12.821, 12.662], [11.648, 4.302, 10.834], [3.947, 5.718, 6.572], [13.586, 0.929, 7.236], [1.152, 3.262, 2.745], [8.71, 14.066, 2.86], [3.057, 2.548, 14.066], [1.761, 9.682, 1.479], [4.916, 2.345, 8.114], [9.81, 8.991, 9.244], [4.066, 4.728, 11.218], [4.409, 6.859, 0.683], [6.909, 4.344, 14.474], [1.549, 8.649, 5.001], [0.012, 5.642, 6.509], [12.624, 9.391, 13.146]], "Se": [[1.273, 11.442, 4.273], [3.915, 4.321, 1.308], [14.648, 14.224, 9.038], [10.317, 8.608, 3.809], [12.853, 11.959, 2.128], [12.881, 4.281, 13.141], [9.15, 10.506, 7.056], [5.629, 2.907, 12.264], [9.132, 4.804, 13.062], [3.19, 14.306, 6.769], [3.334, 14.28, 13.527], [11.393, 7.044, 0.657], [1.649, 1.26, 1.157], [0.768, 2.542, 7.059], [2.038, 7.627, 14.744], [11.268, 14.344, 0.675], [9.082, 11.512, 3.12], [5.745, 4.77, 8.422], [11.291, 7.341, 11.39], [10.623, 7.153, 7.508], [14.098, 8.156, 6.479], [7.371, 6.2, 1.669], [1.597, 11.38, 12.432], [5.709, 6.364, 13.295], [12.359, 10.932, 5.534], [1.748, 5.948, 4.554], [2.822, 2.755, 9.734], [10.877, 14.188, 7.947], [13.721, 5.221, 9.486], [14.535, 14.147, 5.374], [10.828, 3.35, 1.375], [14.566, 4.8, 1.216], [10.754, 14.446, 4.454], [12.726, 10.946, 11.071], [8.948, 1.88, 10.269], [0.206, 7.665, 12.074], [0.82, 1.764, 12.38], [8.053, 1.041, 13.98], [4.015, 2.96, 5.7], [1.977, 5.875, 8.29], [2.034, 4.67, 12.914], [3.812, 8.67, 3.309], [14.496, 8.506, 2.911], [13.744, 2.036, 3.581], [12.297, 5.419, 4.339], [12.781, 1.931, 10.174], [5.704, 13.087, 9.051], [4.017, 8.431, 11.713]], "Te": [[7.52, 7.378, 9.871], [5.771, 10.12, 6.569], [8.431, 4.972, 5.318], [4.828, 11.042, 3.77], [7.688, 11.195, 11.078], [5.701, 10.697, 14.784], [13.779, 0.526, 0.76], [14.365, 14.544, 13.045], [10.629, 13.581, 11.851], [7.272, 2.369, 2.497], [3.774, 12.156, 1.262], [3.561, 8.61, 7.426], [5.124, 0.684, 2.611], [8.36, 14.132, 7.599], [7.396, 13.447, 14.549], [5.77, 0.28, 10.723], [13.542, 9.594, 8.933], [6.941, 7.487, 5.797], [10.42, 10.911, 14.33], [6.318, 13.946, 4.553], [8.536, 9.391, 13.06], [3.381, 12.075, 9.677], [9.271, 3.351, 8.239], [14.757, 11.108, 14.348], [7.977, 1.704, 6.347]]}}, "structure_relaxed_by_dft": {"cubic_cell_side_angstrom": 14.899, "positions_angstrom": {"Ge": [[10.74, 0.528, 10.025], [13.501, 7.448, 10.468], [10.959, 4.908, 14.501], [9.403, 8.464, 5.962], [12.976, 4.163, 2.587], [11.234, 12.281, 3.884], [14.002, 10.742, 3.815]], "Sb": [[10.096, 6.167, 2.931], [5.8, 9.23, 9.859], [1.898, 1.256, 5.479], [0.778, 12.848, 7.169], [5.872, 4.891, 3.411], [2.763, 0.086, 10.727], [1.871, 9.361, 10.785], [10.456, 0.881, 13.583], [5.3, 12.622, 12.635], [11.575, 4.257, 10.834], [3.931, 5.743, 6.712], [13.411, 0.99, 7.232], [1.342, 3.413, 2.608], [8.635, 14.13, 2.888], [2.813, 2.292, 13.81], [1.919, 9.854, 1.494], [5.074, 2.493, 8.387], [10.071, 9.143, 9.177], [4.144, 4.93, 11.542], [4.796, 7.357, 0.698], [6.774, 4.274, 14.441], [1.468, 8.56, 4.977], [14.859, 5.521, 6.566], [12.745, 9.489, 13.104]], "Se": [[1.286, 11.432, 4.436], [4.082, 4.769, 1.395], [14.275, 14.193, 9.016], [10.212, 8.651, 3.752], [12.896, 12.007, 2.156], [12.81, 4.271, 13.142], [9.15, 10.537, 7.055], [5.752, 3.001, 12.266], [9.111, 4.357, 13.123], [2.954, 14.331, 6.972], [3.271, 14.311, 13.235], [11.089, 7.068, 0.507], [1.596, 1.29, 1.039], [0.648, 2.53, 7.354], [2.319, 7.911, 14.764], [11.197, 14.348, 0.673], [9.104, 11.573, 3.105], [5.735, 4.968, 8.588], [11.387, 7.54, 11.535], [10.807, 7.261, 7.48], [14.205, 8.148, 6.513], [7.346, 6.301, 1.804], [1.665, 11.462, 12.372], [5.885, 6.459, 13.269], [12.36, 10.964, 5.544], [1.702, 5.82, 4.625], [2.972, 2.738, 10.017], [10.732, 14.085, 8.018], [13.669, 5.291, 9.53], [14.448, 14.295, 5.341], [10.974, 3.381, 1.478], [14.696, 4.925, 1.128], [10.709, 14.521, 4.447], [12.947, 11.112, 11.111], [8.877, 1.974, 10.255], [0.275, 7.714, 12.163], [0.643, 1.709, 12.269], [7.881, 0.86, 13.963], [4.053, 2.865, 5.988], [1.915, 5.813, 8.376], [2.172, 4.789, 13.28], [3.859, 8.53, 3.275], [14.503, 8.58, 2.908], [13.998, 2.32, 3.637], [12.395, 5.664, 4.264], [12.699, 1.928, 10.201], [5.692, 12.792, 8.851], [4.156, 8.565, 11.812]], "Te": [[7.911, 7.363, 9.987], [5.701, 10.089, 6.54], [8.565, 4.954, 5.366], [5.011, 10.81, 3.788], [7.668, 11.202, 10.942], [6.178, 10.104, 14.83], [13.653, 0.555, 0.804], [14.464, 14.479, 13.239], [10.535, 13.583, 11.813], [7.071, 2.432, 2.584], [4.134, 11.754, 0.967], [3.487, 8.594, 7.466], [4.956, 0.688, 2.671], [8.253, 14.288, 7.502], [7.263, 13.334, 14.605], [5.78, 14.69, 10.64], [13.7, 9.651, 9.001], [7.064, 7.3, 5.885], [10.474, 10.948, 14.263], [6.228, 13.956, 4.567], [8.649, 9.406, 12.925], [3.296, 11.899, 9.468], [9.283, 3.55, 8.225], [0.066, 11.191, 14.369], [8.041, 1.922, 6.278]]}}, "run_times": ["melt and quench on a learned NEP in LAMMPS, and an anneal on PET-MAD-S 1.6, 6 runs (96 to 104 atoms): 781 to 891 s each on 4 vCPUs (AMD EPYC).", "r²SCAN+rVV10 relaxation in VASP, 6 runs (96 to 104 atoms): 628 to 3,211 s each on 16 vCPUs (AMD EPYC, Intel Xeon).", "r²SCAN response to a field in VASP, 2 runs (96 atoms): 2,443 to 3,496 s each on 16 vCPUs (AMD EPYC, Intel Xeon).", "r²SCAN+rVV10 force constants in VASP (96 atoms): 533 s on 16 vCPUs (Intel Xeon).", "r²SCAN+rVV10 elastic constants in VASP, 6 runs (96 to 104 atoms): 723 to 2,102 s each on 16 vCPUs (AMD EPYC, Intel Xeon).", "HSE06 levels in VASP, 4 runs (96 to 104 atoms): 171 to 218 s each on 16 vCPUs (AMD EPYC, Intel Xeon).", "r²SCAN optical spectrum in VASP, 4 runs (96 to 104 atoms): 343 to 856 s each on 16 vCPUs (AMD EPYC, Intel Xeon).", "r²SCAN response to a field in VASP, with no result, 2 runs: 134 to 146 s each on 16 vCPUs (AMD EPYC)."]}